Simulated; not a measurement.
{"series": "Loss of OtBu from Ge(OtBu)Z3 as a radical, in the gas", "what_changes": "the ligand Z, which stays", "about": "These values are gathered from the members' own records, and the series may have further members that aren't given here. A pair of members is compared in the methods that have both. The methods disagree on it if two put it in opposite orders, each by more than any stated margin, and it's otherwise too close to tell if one is within that margin. Signs are counted likewise. A percentage is null where the mean size is within the margin. Agreement between methods doesn't show that they're right.", "quantities": [{"quantity": "the reaction's enthalpy at 298 K, in kJ/mol", "methods_and_checks": ["Single points, in Gaussian bases, on PBE0-D3(BJ) structures, with shared vibrational and spin–orbit terms. CCSD(T) is in a triple-zeta basis, with MP2's correction to quadruple zeta. A member may never have been made. The check that follows covers only the members that are marked as within it. On 36 measured main-group bond enthalpies (nearly all to H, halogens or alkyls, and none of them to Ga or In), ωB97M-V is off by a mean of 10 kJ/mol (3.1%), and passes the marks that were set beforehand."], "members": [{"member": "GeH3(OtBu) (Z = H)", "ωB97M-V": 359.2, "PBE0-D3(BJ)": 345.6, "r²SCAN-D4": 338.3, "ωB97M(2)": 370.9, "CCSD(T)": 371.8}, {"member": "GeMe3(OtBu) (Z = Me)", "ωB97M-V": 389.3, "PBE0-D3(BJ)": 371.3, "r²SCAN-D4": 365.6, "ωB97M(2)": 399.5, "CCSD(T)": 402.1}, {"member": "GeCl3(OtBu) (Z = Cl)", "ωB97M-V": 356.4, "PBE0-D3(BJ)": 339.2, "r²SCAN-D4": 332.0, "ωB97M(2)": 373.4, "CCSD(T)": 376.9}, {"member": "Ge(OtBu)4 (Z = OtBu, tert-butoxo)", "ωB97M-V": 394.6, "PBE0-D3(BJ)": 370.8, "r²SCAN-D4": 360.5, "ωB97M(2)": 401.7}], "agreement": {"margin": 4.0, "all methods": {"on_each_member's_sign": {"agree": 4, "disagree": 0}, "on_each_pair's_order": {"agree": 4, "disagree": 2}}, "PBE0-D3(BJ) against ωB97M-V": {"on_each_member's_sign": {"agree": 4, "disagree": 0}, "on_each_pair's_order": {"agree": 4, "disagree": 0, "too_close_to_tell": 2}, "mean_difference": -18.1, "mean_absolute_difference_as_percent_of_the_mean_size": 4.8, "mean_absolute_difference_in_changes_between_members_as_percent_of_their_mean_size": 21.7}, "r²SCAN-D4 against ωB97M-V": {"on_each_member's_sign": {"agree": 4, "disagree": 0}, "on_each_pair's_order": {"agree": 4, "disagree": 1, "too_close_to_tell": 1}, "mean_difference": -25.8, "mean_absolute_difference_as_percent_of_the_mean_size": 6.9, "mean_absolute_difference_in_changes_between_members_as_percent_of_their_mean_size": 27.9}, "ωB97M(2) against ωB97M-V": {"on_each_member's_sign": {"agree": 4, "disagree": 0}, "on_each_pair's_order": {"agree": 4, "disagree": 0, "too_close_to_tell": 2}, "mean_difference": 11.5, "mean_absolute_difference_as_percent_of_the_mean_size": 3.1, "mean_absolute_difference_in_changes_between_members_as_percent_of_their_mean_size": 21.6}, "CCSD(T) against ωB97M-V": {"on_each_member's_sign": {"agree": 3, "disagree": 0}, "on_each_pair's_order": {"agree": 2, "disagree": 0, "too_close_to_tell": 1}, "mean_difference": 15.3, "mean_absolute_difference_as_percent_of_the_mean_size": 4.2, "mean_absolute_difference_in_changes_between_members_as_percent_of_their_mean_size": 24.0}}}, {"quantity": "the length of the bond that breaks, in Å", "methods_and_checks": ["Relaxed in PBE0-D3(BJ), in the DFT code. On 33 measured gas-phase bond lengths, PBE0-D3(BJ) is off by a mean of 0.009 Å (0.5%), and passes the marks that were set beforehand."], "members": [{"member": "GeH3(OtBu) (Z = H)", "PBE0-D3(BJ)": 1.775}, {"member": "GeMe3(OtBu) (Z = Me)", "PBE0-D3(BJ)": 1.789}, {"member": "GeCl3(OtBu) (Z = Cl)", "PBE0-D3(BJ)": 1.729}, {"member": "Ge(OtBu)4 (Z = OtBu, tert-butoxo)", "PBE0-D3(BJ)": 1.751}]}]}